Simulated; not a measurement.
{"molecule": "Ni(C2H4)(CO)", "what": "How carbonyl(ethylene)nickel ionises, takes up an electron and breaks into ions, in the gas", "formula": "C3H4NiO", "ligands": {"C2H4": "ethylene", "CO": "carbonyl"}, "about": "Each species is calculated as one molecule in vacuum, in its lowest form found. Molecules are chosen to fill series, and some have never been made.", "series": ["The ions of M(C2H4)(CO), in the gas", "The ions of Ni(CO)L (L neutral), in the gas", "The ions of Ni(C2H4)(CO)ₙ, in the gas", "Ions by the loss of C2H4 from M(C2H4)(CO), in the gas", "Ions by the loss of L from Ni(CO)L (L neutral), in the gas", "Ions by the loss of C2H4 from Ni(C2H4)(CO)ₙ, in the gas", "Ions by the loss of CO from M(C2H4)(CO), in the gas", "Ions by the loss of CO from Ni(CO)L (L neutral), in the gas", "Ions by the loss of CO from Ni(C2H4)(CO)ₙ, in the gas"], "method": {"program": "PySCF 2.15.1, with density fitting. Our own code converges most of its orbitals, by direct minimisation, moves the atoms, and does some of its sums in a faster order.", "structures": "Relaxed in ωB97X-D3(BJ) and def2-TZVP (def2-SVP on C and H past 12 atoms), with core potentials beyond Kr, and with diffuse s and p functions for an anion. Differences of its forces gave the harmonic vibrations. Hirshfeld's charges and spins rest on spherical, spin-restricted Hartree–Fock atoms in their ground configurations, with fractional fillings.", "search": "A neutral's shapes, conformers and spins were searched with the learned potential OrbMol-v2, and then with DFT. Each ion was relaxed in its likely spins, first in def2-SVP, from the neutral's structure, from forms that the potential proposed and, with up to 8 atoms, from stretched and bent ones. It's the lowest form that any start reached, even if its bonds changed. Other isomers weren't searched for, and may lie lower.", "energies": "Differences of single points on those structures, with all electrons and scalar relativity (X2C), in x2c-TZVPPall with diffuse s, p and d functions (on H, x2c-TZVPall with a diffuse s). Each electronic state is the lowest found in ωB97X-D3(BJ), and the other methods start from it. Open shells are unrestricted, and so is a singlet where that was found to lower it. The main method is ωB97M-V, whose VV10 term is added after convergence, and B2GP-PLYP is a double hybrid. Each species has the spin that is lowest in ωB97M-V, unless all three other functionals put another lower. PBE0, and r²SCAN more so, tend to spread a hole or an extra electron too widely, which makes such ions too stable. An anion counts only if it holds its electron, in ωB97M-V and at its own structure, since the energy of one that doesn't depends on the basis.", "CCSD(T)": "On BHandHLYP's determinant of the same state, in x2c-QZVPPall with diffuse s to f functions (on H, x2c-TZVPPall with diffuse s and p). The empty orbitals are cut to the natural ones with fillings over about 10⁻⁴, and MP2 adds the rest. The valence is correlated, with the outer core of groups 1 to 12 and the filled d shell of groups 13 and 14. It isn't extrapolated to a complete basis.", "shared_terms": "Every method's value includes the same spin–orbit shift, from two-component X2C with Boettger's screening, in a split-valence basis, with 30% exact and 70% non-collinear Slater exchange, whose spin part is scaled where a transition metal's spin would otherwise change. In tests that scaling itself lowered a state by up to 0.14 eV (2% of an ionisation energy), and which states had it isn't recorded. The shift can also miss much of a degenerate level's lowering, which matters most in small radicals of heavy metals. Adiabatic values and thresholds are for 0 K, with the same unscaled zero-point energies. Vertical ones have none. An affinity is positive where the anion lies below the neutral.", "neutrals_whose_search_was_refined_in_PBE0-D3(BJ)_in_dft": ["Ni(CO)", "C2H4", "CO"]}, "checks_against_measurements": ["On 24 measured vertical ionisation energies of transition metals' compounds (d⁰ and d¹⁰ halides and oxides, metallocenes and two carbonyls), ωB97M-V is off by a mean of 0.22 eV (2.3%), which passes the limit of 5% that was set beforehand, as do its trends. It had no case like this one, so this counts as unchecked.", "On 23 measured adiabatic ionisation energies of transition metals' compounds (small oxides, carbonyls, Cp compounds and three monofluorides), ωB97M-V is off by a mean of 0.22 eV (2.9%), which passes the limit of 5% that was set beforehand, as do its trends. It had no case like this one, so this counts as unchecked.", "On 36 measured adiabatic electron affinities of transition metals' compounds (mostly oxides and carbonyls, with only two halides), ωB97M-V is off by a mean of 0.20 eV (9.8%), which passes the limit of 12% that was set beforehand, as do its trends. It had no case like this one, so this counts as unchecked.", "On 14 measured vertical detachment energies (two thirds of them of metal halides' closed-shell anions), ωB97M-V is off by a mean of 0.13 eV (2.7%), but that is too few to judge. It gave no value for 1 more. Its mean signed error is -2.0%, and its largest is 0.22 eV. Its differences between related molecules are 17% off, and 5 of the 5 that are clearly not zero have the right sign. The other methods' mean errors are PBE0-D3(BJ) 11.1% on 14, r²SCAN-D4 15.0% on 14, B2GP-PLYP-D3(BJ) 5.4% on 14, CCSD(T) 1.2% on 14.", "On 16 measured thresholds of dissociative ionisation (of halomethanes, three hydrides and three carbonyls), ωB97M-V is off by a mean of 0.25 eV (2.1%), which passes the limit of 3% that was set beforehand, as do its trends. It had no case like this one, so this counts as unchecked.", "Vertical affinities and the other thresholds have no check of their own."], "check_of_the_search": "120 of these molecules, of up to 25 atoms, were drawn at random and calculated again from other starts, with twice the search. Of 63 main-group ones, 59 kept their ionisation energies and adiabatic affinity within 0.05 eV (about 0.5% of an ionisation energy), and in 1 a value changed by over 0.2 eV or only one search found the ion. Of 57 with a transition metal, 54 kept their ionisation energies and adiabatic affinity within 0.05 eV (about 0.5% of an ionisation energy), and in none a value changed by over 0.2 eV or only one search found the ion.", "check_in_a_second_code": "Psi4 1.11 repeated ωB97M-V's single points for 56 small molecules drawn at random, from its own first guess and with no search for the electronic state. Of 99 adiabatic ionisation energies and affinities, 88 agree within 0.02 eV (about 0.2% of an ionisation energy, or 1% of an affinity), and 9 differ by over 0.1 eV. In 8 of those Psi4's total energies are the higher, as they would be if it stopped in a higher state. The median difference is 0.3 meV. ", "doubts": ["Some of these results are doubtful; see the notes after them."], "ionisation": {"vertical_ionisation_energy": {"eV": {"ωB97M-V": 7.23, "PBE0-D3(BJ)": 7.32, "r²SCAN-D4": 7.83, "B2GP-PLYP-D3(BJ)": 8.72, "CCSD(T)": 7.75}, "agreement": "They agree on its sign, and span 1.49 eV (21% of ωB97M-V's).", "of_which_eV": {"spin–orbit": -0.02}}, "adiabatic_ionisation_energy": {"eV": {"ωB97M-V": 6.74, "PBE0-D3(BJ)": 6.97, "r²SCAN-D4": 7.73, "B2GP-PLYP-D3(BJ)": 8.41, "CCSD(T)": 7.39}, "agreement": "They agree on its sign, and span 1.67 eV (25% of ωB97M-V's).", "of_which_eV": {"zero-point": 0.0, "spin–orbit": -0.02}}, "the_ion's_relaxation_from_the_neutral's_structure_in_ωB97M-V_eV": -0.49, "the_orbital_that_is_emptied_in_ωB97M-V": {"percent_on": {"Ni 3d": 90, "Ni 4s": 7}, "rms_radius_Å": 0.9, "without_that_electron_it_is_a": "doublet"}}, "attachment": {"vertical_electron_affinity": {"eV": {"ωB97M-V": 0.16, "PBE0-D3(BJ)": 0.32, "r²SCAN-D4": 0.46, "B2GP-PLYP-D3(BJ)": 0.16, "CCSD(T)": 0.22}, "agreement": "They agree on its sign, and span 0.30 eV (188% of ωB97M-V's).", "of_which_eV": {"spin–orbit": 0.0}}, "adiabatic_electron_affinity": {"eV": {"ωB97M-V": 0.36, "PBE0-D3(BJ)": 0.5, "r²SCAN-D4": 0.59, "B2GP-PLYP-D3(BJ)": -1.23, "CCSD(T)": 0.32}, "agreement": "They disagree on its sign, and span 1.82 eV (506% of ωB97M-V's).", "of_which_eV": {"zero-point": 0.08, "spin–orbit": 0.0}}, "anion's_vertical_detachment_energy": {"eV": {"ωB97M-V": 0.61, "PBE0-D3(BJ)": 0.73, "r²SCAN-D4": 0.83, "B2GP-PLYP-D3(BJ)": -0.96, "CCSD(T)": 0.5}, "agreement": "They disagree on its sign, and span 1.79 eV (293% of ωB97M-V's).", "of_which_eV": {"spin–orbit": 0.0}}, "the_ion's_relaxation_from_the_neutral's_structure_in_ωB97M-V_eV": -0.12, "the_extra_electron's_orbital_in_the_relaxed_anion_in_ωB97M-V": {"percent_on": {"C 2p": 73, "O 2p": 12, "beyond the free atoms' filled and partly filled shells": 10}, "rms_radius_Å": 2.3, "without_that_electron_it_is_a": "singlet"}}, "breaking": {"a_threshold_is": "The least energy that an electron has to bring, for two parts at rest in their lowest forms. An ion can appear later than that, since no barrier or rate of breaking is calculated, and attachment happens only at the molecule's resonances, which aren't calculated either. A negative threshold means that the step gives out energy. To break a bond into neutrals or an ion pair, an electron usually has to excite the molecule first, which can take several eV more than the energy given. Only the breaks that are listed were calculated, and another, such as one within a ligand or the loss of H2 or HX, may need less.", "breaks": [{"parts": [{"species": "Ni(CO)", "name": "carbonylnickel", "spins": {"Ni(CO)": "singlet", "Ni(CO)⁺": "doublet", "Ni(CO)⁻": "doublet"}, "in_ωB97M-V_eV": {"adiabatic ionisation energy": 7.11, "adiabatic electron affinity": 0.38}}, {"species": "C2H4", "name": "ethylene", "spins": {"C2H4": "singlet", "C2H4⁺": "doublet"}, "in_ωB97M-V_eV": {"adiabatic ionisation energy": 10.23}, "notes": ["No form of C2H4⁻ was found that holds its electron and lies less than 1 eV above C2H4, in ωB97X-D3(BJ) and without zero-point energy."]}], "thresholds": [{"bond dissociation energy at 0 K": "Ni(C2H4)(CO) → Ni(CO) + C2H4", "eV": {"ωB97M-V": 1.57, "PBE0-D3(BJ)": 1.73, "r²SCAN-D4": 2.0, "B2GP-PLYP-D3(BJ)": 1.8, "CCSD(T)": 1.69}, "agreement": "They agree on its sign, and span 0.43 eV (27% of ωB97M-V's).", "of_which_eV": {"zero-point": -0.06, "spin–orbit": 0.0}}, {"dissociative ionisation": "e⁻ + Ni(C2H4)(CO) → Ni(CO)⁺ + C2H4 + 2 e⁻", "eV": {"ωB97M-V": 8.68, "PBE0-D3(BJ)": 9.05, "r²SCAN-D4": 10.05, "B2GP-PLYP-D3(BJ)": 10.46, "CCSD(T)": 9.5}, "agreement": "They agree on its sign, and span 1.78 eV (21% of ωB97M-V's).", "of_which_eV": {"zero-point": -0.07, "spin–orbit": -0.01}, "dissociation_energy_of_Ni(C2H4)(CO)⁺_into_these_in_ωB97M-V_eV": 1.94}, {"dissociative ionisation": "e⁻ + Ni(C2H4)(CO) → Ni(CO) + C2H4⁺ + 2 e⁻", "eV": {"ωB97M-V": 11.81, "PBE0-D3(BJ)": 11.94, "r²SCAN-D4": 12.17, "B2GP-PLYP-D3(BJ)": 12.07, "CCSD(T)": 12.16}, "agreement": "They agree on its sign, and span 0.36 eV (3% of ωB97M-V's).", "of_which_eV": {"zero-point": -0.12, "spin–orbit": 0.0}, "dissociation_energy_of_Ni(C2H4)(CO)⁺_into_these_in_ωB97M-V_eV": 5.07}, {"dissociative attachment": "e⁻ + Ni(C2H4)(CO) → Ni(CO)⁻ + C2H4", "eV": {"ωB97M-V": 1.2, "PBE0-D3(BJ)": 1.11, "r²SCAN-D4": 1.15, "B2GP-PLYP-D3(BJ)": 1.1, "CCSD(T)": 1.0}, "agreement": "They agree on its sign, and span 0.20 eV (17% of ωB97M-V's).", "of_which_eV": {"zero-point": -0.07, "spin–orbit": 0.0}, "dissociation_energy_of_Ni(C2H4)(CO)⁻_into_these_in_ωB97M-V_eV": 1.56}, {"ion pair": "e⁻ + Ni(C2H4)(CO) → Ni(CO)⁻ + C2H4⁺ + e⁻", "eV": {"ωB97M-V": 11.43, "PBE0-D3(BJ)": 11.32, "r²SCAN-D4": 11.32, "B2GP-PLYP-D3(BJ)": 11.38, "CCSD(T)": 11.47}, "agreement": "They agree on its sign, and span 0.15 eV (1% of ωB97M-V's).", "of_which_eV": {"zero-point": -0.14, "spin–orbit": 0.0}}]}, {"parts": [{"species": "Ni(C2H4)", "name": "(ethylene)nickel", "spins": {"Ni(C2H4)": "singlet", "Ni(C2H4)⁺": "doublet", "Ni(C2H4)⁻": "doublet"}, "in_ωB97M-V_eV": {"adiabatic ionisation energy": 6.42, "adiabatic electron affinity": 0.13}}, {"species": "CO", "name": "carbon monoxide", "spins": {"CO": "singlet", "CO⁺": "doublet"}, "in_ωB97M-V_eV": {"adiabatic ionisation energy": 14.21}, "notes": ["No form of CO⁻ was found that holds its electron and lies less than 1 eV above CO, in ωB97X-D3(BJ) and without zero-point energy."]}], "thresholds": [{"bond dissociation energy at 0 K": "Ni(C2H4)(CO) → Ni(C2H4) + CO", "eV": {"ωB97M-V": 1.8, "PBE0-D3(BJ)": 2.09, "r²SCAN-D4": 2.48, "B2GP-PLYP-D3(BJ)": 2.63, "CCSD(T)": 2.07}, "agreement": "They agree on its sign, and span 0.83 eV (46% of ωB97M-V's).", "of_which_eV": {"zero-point": -0.09, "spin–orbit": 0.0}}, {"dissociative ionisation": "e⁻ + Ni(C2H4)(CO) → Ni(C2H4)⁺ + CO + 2 e⁻", "eV": {"ωB97M-V": 8.22, "PBE0-D3(BJ)": 8.58, "r²SCAN-D4": 9.52, "B2GP-PLYP-D3(BJ)": 10.03, "CCSD(T)": 9.04}, "agreement": "They agree on its sign, and span 1.81 eV (22% of ωB97M-V's).", "of_which_eV": {"zero-point": -0.07, "spin–orbit": -0.02}, "dissociation_energy_of_Ni(C2H4)(CO)⁺_into_these_in_ωB97M-V_eV": 1.47}, {"dissociative ionisation": "e⁻ + Ni(C2H4)(CO) → Ni(C2H4) + CO⁺ + 2 e⁻", "eV": {"ωB97M-V": 16.01, "PBE0-D3(BJ)": 16.06, "r²SCAN-D4": 16.32, "B2GP-PLYP-D3(BJ)": 16.65, "CCSD(T)": 16.07}, "agreement": "They agree on its sign, and span 0.64 eV (4% of ωB97M-V's).", "of_which_eV": {"zero-point": -0.09, "spin–orbit": 0.0}, "dissociation_energy_of_Ni(C2H4)(CO)⁺_into_these_in_ωB97M-V_eV": 9.27}, {"dissociative attachment": "e⁻ + Ni(C2H4)(CO) → Ni(C2H4)⁻ + CO", "eV": {"ωB97M-V": 1.67, "PBE0-D3(BJ)": 1.78, "r²SCAN-D4": 2.06, "B2GP-PLYP-D3(BJ)": 2.64, "CCSD(T)": 1.76}, "agreement": "They agree on its sign, and span 0.97 eV (58% of ωB97M-V's).", "of_which_eV": {"zero-point": -0.12, "spin–orbit": 0.0}, "dissociation_energy_of_Ni(C2H4)(CO)⁻_into_these_in_ωB97M-V_eV": 2.03}, {"ion pair": "e⁻ + Ni(C2H4)(CO) → Ni(C2H4)⁻ + CO⁺ + e⁻", "eV": {"ωB97M-V": 15.89, "PBE0-D3(BJ)": 15.76, "r²SCAN-D4": 15.89, "B2GP-PLYP-D3(BJ)": 16.67, "CCSD(T)": 15.76}, "agreement": "They agree on its sign, and span 0.91 eV (6% of ωB97M-V's).", "of_which_eV": {"zero-point": -0.12, "spin–orbit": 0.0}}]}], "notes": ["In ωB97M-V the lowest dissociative ionisation here is e⁻ + Ni(C2H4)(CO) → Ni(C2H4)⁺ + CO + 2 e⁻, at 8.22 eV. It's the lowest in the other methods too.", "In ωB97M-V the lowest dissociative attachment here is e⁻ + Ni(C2H4)(CO) → Ni(CO)⁻ + C2H4, at 1.20 eV. It's the lowest in the other methods too."]}, "structures": [{"species": "Ni(C2H4)(CO)", "spin": "singlet", "starts_relaxed": {"by the learned potential": 24, "by DFT": 1}, "in_ωB97X-D3(BJ)": {"parts": [{"part": "Ni", "count": 1, "Hirshfeld_charge_e": 0.07}, {"part": "C2H4", "count": 1, "distances_Å": {"Ni–C": [1.983, 1.984]}, "Hirshfeld_charge_e": -0.02}, {"part": "CO", "count": 1, "distances_Å": {"Ni–C": 1.754}, "Hirshfeld_charge_e": -0.05}], "angles_degrees": {"C–Ni–C2H4": [140]}, "zero_point_energy_eV": 1.671, "atoms_Å": "Ni 0.000 0.000 0.000; C 0.624 -0.291 -1.861; C 1.673 -0.443 -0.967; H 0.504 0.634 -2.420; H 0.115 -1.162 -2.269; H 1.999 -1.429 -0.647; H 2.386 0.358 -0.797; C 0.022 0.142 1.748; O 0.109 0.219 2.883"}}, {"species": "Ni(C2H4)(CO)⁺", "spin": "doublet", "⟨S²⟩_in_ωB97M-V": 0.75, "starts_relaxed": {"by the learned potential": 24, "by DFT": 3}, "in_ωB97X-D3(BJ)": {"parts": [{"part": "Ni", "count": 1, "Hirshfeld_charge_e": 0.41, "Hirshfeld_spin": 0.98}, {"part": "C2H4", "count": 1, "distances_Å": {"Ni–C": [2.17, 2.17]}, "Hirshfeld_charge_e": 0.34, "Hirshfeld_spin": 0.01}, {"part": "CO", "count": 1, "distances_Å": {"Ni–C": 1.928}, "Hirshfeld_charge_e": 0.25, "Hirshfeld_spin": 0.01}], "angles_degrees": {"C–Ni–C2H4": [180]}, "zero_point_energy_eV": 1.674, "atoms_Å": "Ni 0.000 0.000 0.000; C 0.401 -0.406 -2.093; C 1.534 -0.649 -1.392; H 0.229 0.557 -2.569; H -0.299 -1.205 -2.327; H 1.776 -1.650 -1.043; H 2.303 0.112 -1.282; C -0.909 0.494 1.627; O -1.436 0.780 2.568"}}, {"species": "Ni(C2H4)(CO)⁻", "spin": "doublet", "⟨S²⟩_in_ωB97M-V": 0.81, "starts_relaxed": {"by the learned potential": 20, "by DFT": 2}, "in_ωB97X-D3(BJ)": {"parts": [{"part": "Ni", "count": 1, "Hirshfeld_charge_e": -0.2, "Hirshfeld_spin": 0.06}, {"part": "C2H4", "count": 1, "distances_Å": {"Ni–C": [1.989, 1.993]}, "Hirshfeld_charge_e": -0.41, "Hirshfeld_spin": 0.48}, {"part": "CO", "count": 1, "distances_Å": {"Ni–C": 1.73}, "Hirshfeld_charge_e": -0.39, "Hirshfeld_spin": 0.46}], "angles_degrees": {"C–Ni–C2H4": [172]}, "zero_point_energy_eV": 1.589, "atoms_Å": "Ni 0.000 0.000 0.000; C 0.169 -0.224 -1.969; C 1.438 -0.365 -1.330; H -0.070 0.692 -2.507; H -0.360 -1.105 -2.328; H 1.875 -1.352 -1.191; H 2.165 0.446 -1.370; C -0.535 0.250 1.626; O -0.901 0.420 2.730"}}], "notes_on_the_results": {"doubts": ["ωB97M-V is 0.82 eV from CCSD(T) for e⁻ + Ni(C2H4)(CO) → Ni(C2H4)⁺ + CO + 2 e⁻ (and over 0.35 eV for the vertical ionisation energy, the adiabatic ionisation energy and 2 more thresholds), so the main value is unsure.", "CCSD(T) is unsure, since its triples move it by 1.32 eV for e⁻ + Ni(C2H4)(CO) → Ni(CO)⁺ + C2H4 + 2 e⁻ (and over 0.6 eV for the vertical ionisation energy, the adiabatic ionisation energy and 1 more threshold).", "The double hybrid lies 1.59 eV outside the other functionals' range for the adiabatic electron affinity (and over 0.6 eV for the adiabatic ionisation energy, the vertical ionisation energy, the anion's vertical detachment energy and 1 threshold). Either side may be wrong, as where one determinant describes a species badly.", "In the reference determinant of CCSD(T), Ni(C2H4)(CO)⁻ is a mixture of spins (⟨S²⟩ is 1.06, against 0.75 for a pure doublet), which makes CCSD(T) and B2GP-PLYP-D3(BJ) less sure.", "In B2GP-PLYP-D3(BJ) the vertical affinity is above the adiabatic one, by up to 1.47 eV in electronic energy, which a method's own lowest structures and states couldn't give. These are single points on ωB97X-D3(BJ)'s, so at least one of the two values is poor there."]}, "run_times": ["search over shapes, conformers and spins, with the learned potential OrbMol-v2, 2 runs (7 to 9 atoms): 24 to 31 s each on 4 vCPUs (AMD EPYC).", "ωB97X-D3(BJ) relaxations of a neutral species, with its vibrations, and its single points in four functionals and with spin–orbit coupling, and its ions at that structure, its Hartree–Fock orbitals and its dipole in small fields, in PySCF, 5 runs (2 to 9 atoms): 21 to 971 s each on 4 vCPUs (AMD EPYC).", "CCSD(T) in a quadruple-zeta basis, in PySCF, 6 runs (9 atoms): 191 to 2,166 s each on 16 vCPUs (AMD EPYC, Intel Xeon).", "search over the ions' shapes, conformers and spins, with the learned potential OrbMol-v2, 4 runs (3 to 9 atoms): 14 to 31 s each on 4 vCPUs (AMD EPYC, Intel Xeon).", "ωB97X-D3(BJ) relaxations of a cation, with its vibrations, and its single points in four functionals and with spin–orbit coupling, in PySCF, 5 runs (2 to 9 atoms): 26 to 1,011 s each on 4 vCPUs (AMD EPYC).", "ωB97X-D3(BJ) relaxations of an anion, with its vibrations, and its single points in four functionals and with spin–orbit coupling, in PySCF, 3 runs (3 to 9 atoms): 317 to 987 s each on 4 vCPUs (AMD EPYC).", "CCSD(T) in a quadruple-zeta basis, in PySCF, 12 runs (3 to 7 atoms): 40 to 462 s each on 8 vCPUs (AMD EPYC, Intel Xeon).", "CCSD(T) in a quadruple-zeta basis, in PySCF, 4 runs (2 to 6 atoms): 7 to 25 s each on 4 vCPUs (AMD EPYC).", "ωB97X-D3(BJ) relaxations of an anion, in PySCF, 2 runs (2 to 6 atoms): 14 to 246 s each on 4 vCPUs (AMD EPYC, Intel Xeon)."]}